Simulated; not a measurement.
{"material": "amorphous SiO₂/largely crystalline HfO₂ with an oxide layer of 75% Sr and 25% Ta", "family": "dipole layers between amorphous silica and largely crystalline hafnia", "design": {"dopant": "Sr", "codopant": "Ta", "share": 25}, "added_cations_1e14_per_cm2": {"Sr": 5.44, "Ta": 1.81}, "method": "Learned potentials made this structure. NEP89 quenched the two films, and PET-MAD relaxed them, and then, with every mass set to 25 u, melted the middle of the stack at 5000 K, held it at 3200 K for 4.5 ps, cooled it to 1400 K in 9 ps and then to 100 K, and relaxed it. r²SCAN at 500 eV (PAW, Γ point, dipole correction) then relaxed it for up to 12 steps, towards 0.12 eV/Å. Atoms tagged 0 stayed where the potentials put them, and those tagged 2 moved as one body. The undoped stacks' and crystalline oxides' values were calculated beforehand in the DFT code, with the same PAW files. A threshold shift is the vacuum step of a blank, which is the same stack with a layer of HfO₂, less this stack's.", "check_against_measurements": "This method missed its check: for six elements, differences between mean shifts were 0.32 V off, where 0.25 was allowed and predicting no change gives 0.44. That supports a large change's direction, and not its size. The other quantities are unchecked. Measured with Sr alone, in other stacks: the most negative of five caps of unknown dose (Kirsch et al., Applied Physics Letters, 2008), whose shifts were 0.25 to 0.6 V in size (Sivasubramani et al., VLSI Symposium 2007).", "limits": "There is no silicon channel, gate metal or fixed charge, and the layer was put at the interface by hand. The potentials have no explicit long-range electrostatics. PET-MAD's energies favour large dipoles more than r²SCAN's do, so it probably exaggerates differences between layers. The slab's free faces can set its gap. The melt's height is fixed by an assumed volume for each oxide, which the added thickness mostly repeats.", "note": "This is one small glass. Its step scatters from glass to glass by 0.6 to 1.2 V, depending on the layer, so only the mean of many is a prediction. A state's shares are as the DFT code divides it among the atoms, and another division would give other shares.", "zero_of_the_shifts": "The blank only adds HfO₂ to HfO₂, which should shift nothing, yet its vacuum step lies 0.26 ± 0.05 V from that of the stack with no layer, for an unknown cause. So the zero of these shifts is unsure by about that much, and those from the blank were mostly more negative than the measured ones.", "threshold_shift_of_all_cells_V": {"mean": -0.908, "standard_error": 0.078, "cells": 128, "mean_from_the_stack_with_no_layer": -0.643}, "r2SCAN": {"vacuum_step_hafnia_less_silica_eV": -0.778, "slab_gap_eV": 3.921, "highest_filled_state_shares": {"O": 0.93, "Si": 0.0, "Hf": 0.05, "Sr": 0.02, "Ta": 0.0}, "lowest_empty_state_shares": {"O": 0.36, "Si": 0.01, "Hf": 0.08, "Sr": 0.03, "Ta": 0.51}, "threshold_shift_V": -0.513, "largest_force_left_eV_per_angstrom": 0.301, "dopants": {"Sr": {"effective_coordination_number": 5.09, "oxygen_bond_angstrom": 2.519, "share_of_its_oxygens_on_Si": 0.42, "share_of_its_oxygens_on_Hf": 0.54}, "Ta": {"effective_coordination_number": 4.59, "oxygen_bond_angstrom": 1.922, "share_of_its_oxygens_on_Si": 0.2, "share_of_its_oxygens_on_Hf": 0.5}}, "Si_O_Si_bridges": 43, "oxygens_on_one_Si": 10, "O_O_bonds": 0}, "structure_from_the_learned_potentials": {"cell_angstrom": [10.5, 10.5, 29.0], "elements": "O Si O Si O O O Si Si Si Si O O O O O O O Si O O O O O O O O Si Si O O O Si Si Si Si O O O O O Si O Si Si O O Si O O O Si Si Si O O Si O O O O O O O O O O Si Si O O Si O O O Hf Hf O O O O Hf Hf O O Hf O O O Hf Hf O Hf O O O O O O Hf Hf Hf O Hf Hf O O O O O O O O O Hf Hf Hf O O O O Hf Hf O O O Hf O O Hf O Hf Hf O Hf O O O O Hf O O O O Sr O Sr O O O O O Sr O Ta O O O Ta Sr Sr Sr O", "tags": "0001110010001000011100110010001011000011000011100001111111001111101111101221112211222212211111211122221112111111111222212222221111212121221222221111111111111111111", "positions_angstrom": [[5.39, 8.342, 5.653], [2.246, 3.444, 5.737], [2.34, 6.485, 7.721], [3.585, 9.005, 10.697], [9.161, 5.148, 10.623], [7.889, 9.985, 14.034], [1.194, 2.421, 5.019], [0.856, 8.887, 6.236], [7.822, 4.409, 9.912], [4.861, 2.137, 6.352], [2.404, 6.354, 6.092], [0.125, 1.775, 7.344], [9.699, 9.59, 10.081], [1.341, 10.381, 5.798], [5.27, 7.155, 7.969], [6.27, 3.005, 6.364], [5.158, 4.375, 8.212], [3.317, 3.723, 9.732], [2.197, 1.096, 10.813], [5.017, 4.692, 15.93], [3.773, 2.955, 5.444], [7.704, 4.504, 8.247], [8.021, 2.852, 10.367], [6.497, 5.043, 10.6], [3.962, 6.274, 5.723], [1.108, 8.76, 7.833], [2.518, 8.102, 9.871], [6.443, 4.4, 7.216], [5.823, 9.786, 6.267], [7.312, 9.922, 5.678], [9.369, 0.618, 12.153], [1.628, 7.661, 5.497], [5.766, 5.134, 12.127], [6.93, 1.722, 10.768], [0.986, 2.712, 8.324], [5.941, 8.342, 8.824], [6.418, 5.698, 6.224], [5.719, 9.681, 7.896], [3.426, 0.123, 10.374], [10.249, 8.554, 12.471], [4.353, 1.982, 7.903], [0.433, 1.247, 5.841], [5.031, 0.62, 5.793], [8.786, 10.09, 6.231], [10.234, 9.855, 11.586], [5.098, 8.574, 10.199], [3.48, 8.773, 12.268], [1.553, 7.498, 8.735], [9.752, 8.802, 5.968], [9.444, 0.815, 5.379], [1.853, 4.984, 5.402], [2.882, 3.924, 11.273], [0.232, 5.087, 10.073], [6.024, 5.855, 16.34], [1.222, 0.067, 11.611], [2.619, 2.374, 11.78], [8.283, 0.92, 13.275], [7.316, 0.321, 10.055], [0.121, 3.906, 8.972], [8.699, 10.322, 7.846], [7.522, 8.338, 9.193], [6.626, 4.177, 13.076], [4.115, 4.697, 12.025], [0.444, 6.569, 9.464], [1.487, 1.72, 9.504], [2.088, 3.343, 7.336], [1.416, 4.729, 11.181], [8.315, 9.782, 9.296], [4.623, 3.089, 9.047], [5.524, 2.343, 10.209], [6.921, 1.365, 12.402], [5.295, 6.881, 6.367], [6.06, 7.461, 20.298], [7.752, 0.589, 23.976], [7.424, 9.339, 22.163], [4.634, 5.895, 19.658], [7.056, 0.582, 18.459], [0.879, 7.516, 20.341], [10.193, 0.594, 23.926], [4.896, 9.345, 21.967], [3.501, 7.672, 20.082], [9.391, 6.239, 16.505], [1.062, 4.089, 22.452], [2.502, 4.088, 23.978], [4.943, 7.594, 23.925], [8.898, 5.839, 23.552], [6.064, 4.153, 20.259], [7.752, 4.089, 23.981], [2.175, 2.339, 22.164], [10.168, 2.486, 19.842], [7.442, 7.728, 18.85], [4.02, 9.599, 15.172], [7.484, 3.852, 18.677], [8.203, 3.366, 16.885], [2.502, 0.588, 23.978], [8.918, 7.494, 20.154], [0.002, 10.274, 15.65], [8.264, 1.947, 19.274], [7.424, 2.34, 22.165], [3.647, 5.838, 23.553], [3.648, 9.337, 23.552], [6.312, 4.09, 22.453], [0.577, 6.173, 17.982], [10.051, 5.762, 19.841], [10.097, 9.27, 19.899], [2.174, 9.339, 22.164], [3.644, 4.122, 19.4], [3.578, 6.474, 17.891], [8.869, 4.134, 20.101], [0.843, 4.134, 20.315], [5.881, 2.348, 18.226], [8.525, 5.806, 18.343], [5.561, 7.354, 15.829], [2.45, 7.41, 15.729], [4.638, 2.469, 19.848], [1.061, 0.589, 22.453], [8.898, 2.34, 23.554], [10.193, 4.094, 23.922], [10.147, 2.346, 21.968], [7.834, 0.222, 16.631], [7.753, 7.589, 23.977], [1.062, 7.589, 22.45], [8.898, 9.339, 23.552], [2.502, 7.588, 23.976], [10.146, 9.348, 21.966], [10.146, 5.848, 21.967], [4.512, 9.512, 19.807], [3.532, 0.794, 19.499], [5.97, 0.548, 20.311], [1.984, 7.586, 18.631], [2.174, 5.838, 22.163], [10.065, 2.773, 15.951], [6.312, 7.589, 22.452], [0.501, 0.614, 20.263], [6.311, 0.588, 22.451], [0.681, 9.097, 18.259], [7.425, 5.838, 22.166], [10.193, 7.594, 23.923], [3.273, 9.149, 17.944], [3.647, 2.338, 23.554], [4.897, 2.345, 21.97], [4.942, 4.093, 23.925], [4.943, 0.591, 23.924], [4.896, 5.848, 21.968], [5.598, 8.819, 13.297], [10.296, 4.74, 15.536], [1.806, 0.688, 17.489], [8.759, 2.014, 14.363], [8.44, 8.132, 17.096], [8.288, 9.69, 19.252], [6.075, 6.645, 12.615], [5.878, 9.253, 18.312], [2.486, 4.737, 16.406], [9.566, 7.632, 14.998], [8.9, 9.43, 15.673], [7.532, 5.726, 15.699], [6.121, 5.908, 18.037], [1.483, 2.524, 15.752], [3.949, 8.242, 16.385], [1.643, 8.935, 13.906], [6.524, 2.977, 15.115], [8.483, 6.127, 13.189], [0.102, 2.405, 17.916]]}, "structure_after_r2SCAN": {"cell_angstrom": [10.5, 10.5, 29.0], "elements": "O Si O Si O O O Si Si Si Si O O O O O O O Si O O O O O O O O Si Si O O O Si Si Si Si O O O O O Si O Si Si O O Si O O O Si Si Si O O Si O O O O O O O O O O Si Si O O Si O O O Hf Hf O O O O Hf Hf O O Hf O O O Hf Hf O Hf O O O O O O Hf Hf Hf O Hf Hf O O O O O O O O O Hf Hf Hf O O O O Hf Hf O O O Hf O O Hf O Hf Hf O Hf O O O O Hf O O O O Sr O Sr O O O O O Sr O Ta O O O Ta Sr Sr Sr O", "tags": "0001110010001000011100110010001011000011000011100001111111001111101111101221112211222212211111211122221112111111111222212222221111212121221222221111111111111111111", "positions_angstrom": [[5.39, 8.342, 5.653], [2.246, 3.444, 5.737], [2.34, 6.485, 7.721], [3.547, 9.002, 10.736], [9.125, 5.169, 10.565], [7.458, 9.73, 13.864], [1.194, 2.421, 5.019], [0.856, 8.887, 6.236], [7.771, 4.423, 9.905], [4.861, 2.137, 6.352], [2.404, 6.354, 6.092], [0.125, 1.775, 7.344], [9.619, 9.693, 10.129], [1.341, 10.381, 5.798], [5.27, 7.155, 7.969], [6.27, 3.005, 6.364], [5.158, 4.375, 8.212], [3.212, 3.754, 9.653], [2.142, 1.143, 10.84], [4.109, 4.374, 15.849], [3.773, 2.955, 5.444], [7.704, 4.504, 8.247], [7.908, 2.885, 10.415], [6.489, 5.18, 10.524], [3.962, 6.274, 5.723], [1.108, 8.76, 7.833], [2.487, 8.09, 9.891], [6.443, 4.4, 7.216], [5.823, 9.786, 6.267], [7.312, 9.922, 5.678], [9.137, 0.59, 12.277], [1.628, 7.661, 5.497], [5.68, 5.186, 12.026], [6.786, 1.752, 10.745], [0.986, 2.712, 8.324], [5.941, 8.342, 8.824], [6.418, 5.698, 6.224], [5.719, 9.681, 7.896], [3.322, 0.116, 10.424], [10.188, 8.637, 12.479], [4.353, 1.982, 7.903], [0.433, 1.247, 5.841], [5.031, 0.62, 5.793], [8.786, 10.09, 6.231], [10.122, 9.974, 11.634], [5.042, 8.592, 10.166], [3.352, 8.798, 12.302], [1.553, 7.498, 8.735], [9.752, 8.802, 5.968], [9.444, 0.815, 5.379], [1.853, 4.984, 5.402], [2.82, 3.99, 11.204], [0.195, 5.105, 10.038], [5.053, 5.574, 16.286], [1.07, 0.253, 11.687], [2.6, 2.445, 11.753], [7.87, 0.715, 13.259], [7.235, 0.41, 9.955], [0.121, 3.906, 8.972], [8.699, 10.322, 7.846], [7.512, 8.369, 9.246], [6.39, 4.065, 12.887], [4.023, 4.84, 11.867], [0.399, 6.586, 9.421], [1.461, 1.719, 9.5], [2.088, 3.343, 7.336], [1.353, 4.774, 11.156], [8.259, 9.852, 9.296], [4.545, 3.12, 9.023], [5.401, 2.409, 10.21], [6.631, 1.255, 12.308], [5.295, 6.881, 6.367], [5.091, 7.298, 20.159], [6.777, 0.361, 23.859], [6.449, 9.111, 22.046], [3.674, 5.688, 19.576], [6.131, 0.321, 18.27], [-0.092, 7.305, 20.21], [9.218, 0.366, 23.808], [3.92, 9.118, 21.85], [2.518, 7.393, 20.022], [8.425, 5.888, 16.347], [0.087, 3.861, 22.335], [1.526, 3.86, 23.861], [3.968, 7.366, 23.808], [7.923, 5.612, 23.435], [5.11, 3.917, 20.156], [6.777, 3.861, 23.863], [1.2, 2.111, 22.047], [9.212, 2.255, 19.748], [6.525, 7.421, 18.707], [3.553, 9.605, 15.363], [6.557, 3.611, 18.535], [7.443, 3.213, 16.792], [1.527, 0.36, 23.861], [7.938, 7.233, 20.062], [-0.686, 10.016, 15.642], [7.374, 1.663, 19.045], [6.449, 2.113, 22.048], [2.672, 5.611, 23.436], [2.672, 9.11, 23.435], [5.337, 3.863, 22.336], [-0.334, 5.936, 17.89], [9.122, 5.526, 19.719], [9.093, 9.015, 19.793], [1.199, 9.111, 22.046], [2.733, 3.885, 19.111], [2.717, 6.355, 17.798], [7.908, 3.875, 19.979], [-0.111, 3.914, 20.215], [4.979, 2.1, 18.094], [7.601, 5.555, 18.241], [4.593, 7.058, 15.767], [1.634, 7.755, 15.92], [3.729, 2.249, 19.713], [0.086, 0.362, 22.335], [7.923, 2.112, 23.436], [9.218, 3.867, 23.805], [9.172, 2.118, 21.851], [6.988, -0.145, 16.476], [6.778, 7.361, 23.86], [0.087, 7.362, 22.333], [7.922, 9.111, 23.435], [1.527, 7.36, 23.859], [9.171, 9.121, 21.849], [9.171, 5.62, 21.85], [3.576, 9.255, 19.752], [2.606, 0.607, 19.531], [5.066, 0.277, 20.141], [1.018, 7.4, 18.473], [1.199, 5.61, 22.046], [9.362, 2.592, 15.91], [5.337, 7.362, 22.335], [-0.488, 0.367, 20.131], [5.336, 0.361, 22.334], [-0.341, 8.871, 18.146], [6.45, 5.611, 22.049], [9.218, 7.366, 23.806], [2.307, 9.045, 18.096], [2.672, 2.11, 23.437], [3.922, 2.117, 21.852], [3.967, 3.866, 23.808], [3.968, 0.363, 23.807], [3.921, 5.62, 21.851], [5.186, 8.523, 13.708], [9.638, 4.521, 15.512], [0.878, 0.464, 17.598], [8.145, 1.772, 14.426], [7.672, 7.83, 17.029], [7.273, 9.397, 19.115], [5.98, 6.679, 12.542], [4.838, 8.919, 18.069], [1.711, 4.292, 16.691], [8.673, 7.348, 14.858], [8.243, 9.132, 15.649], [6.56, 5.449, 15.687], [5.185, 5.644, 17.97], [0.748, 2.159, 15.716], [3.276, 8.258, 16.581], [1.44, 9.333, 14.024], [5.908, 2.967, 14.85], [8.444, 6.767, 12.551], [-0.678, 2.299, 17.875]]}, "run_times": ["melt and quench of 2 cells with the learned potential PET-MAD, 64 runs (163 atoms): 2,571 to 5,003 s each on 4 vCPUs (AMD EPYC, Intel Xeon).", "r²SCAN relaxation, 128 runs (163 atoms): 130 to 856 s each on 16 vCPUs (AMD EPYC, Intel Xeon).", "HSE06 single point, 4 runs (163 atoms): 419 to 709 s each on 16 vCPUs (AMD EPYC, Intel Xeon)."]}